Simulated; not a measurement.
{"material": "Si₀.₁₂₅Ge₀.₈₇₅/Ge on Si₀.₂₅Ge₀.₇₅(001)", "family": "junctions of silicon, germanium and tin", "design": {"substrate": "Si0.25Ge0.75", "face": "001", "first": "Si0.125Ge0.875", "second": "Ge"}, "junction": "Si₀.₁₂₅Ge₀.₈₇₅/Ge on Si₀.₂₅Ge₀.₇₅(001)", "substrate": "Si0.25Ge0.75", "face": "001", "method": "VASP. Each layer is strained to the substrate's lattice and relaxed in r²SCAN+rVV10. Its band edges are HSE06's, plus the shift that spin–orbit coupling gives the valence edge in r²SCAN. A superlattice of the two, relaxed in r²SCAN, lines them up. An alloy's conduction edge is the centre of its lowest unfolded valley. Its valence edge comes from the centre of its cell's three top levels, split again by the standard three-band formula, with its parents' calculated splitting under this strain and the cell's own strength of spin–orbit coupling.", "check_against_measurements": {"summary": "Against 19 measured junctions on (001), the barrier for holes missed by 0.10 eV on average, which passed narrowly. Most were measured by only one laboratory each, 17 have pure silicon as one side, and only three differ in tin, by up to 10%. The four barriers for electrons all join silicon to alloys with at most 35% germanium, so those in germanium-rich or tin alloys are unchecked, as are junctions of germanium with its tin alloys, the (110) face and the gaps.", "properties": {"barrier for holes": {"bar": "met", "least_change_taken_as_resolved": "0.2 eV"}, "barrier for electrons": {"bar": "missed, with only four measured junctions against the six needed, though those were 0.05 eV off on average", "least_change_taken_as_resolved": "0.2 eV"}}}, "limits": "The atoms are at rest and the interfaces abrupt. Each layer is taken as coherent and uniform, whether or not it could be grown so. This method's gaps are mostly too small, by up to about 0.3 eV in cubic III–V compounds, 0.5 in cubic II–VI ones and 0.9 in ZnO, so it can close a narrow gap that is really open. Against the centre of the top levels in cells of 256 atoms, in r²SCAN without spin–orbit coupling, an alloy's valence edge was mostly within 0.04 eV, but up to 0.12 too low in alloys of very unlike anions, whose highest, partly localised level lay up to 0.18 above it. The small cell also mixes the valleys, so the conduction edge can lie 0.3 eV above the cell's lowest level, and is then uncertain by about 0.1.", "definition": "A barrier is the step in energy that a carrier meets in passing from the first layer into the second, as the mean of the superlattice's two interfaces. For electrons it is the second layer's conduction edge less the first's, and for holes the first layer's valence edge less the second's.", "barriers_eV": {"HSE06": {"electrons": -0.024, "holes": -0.119}, "HSE06 with spin–orbit coupling": {"electrons": -0.024, "holes": -0.128}}, "alignment_as_calculated": "of type I, with both carriers in the second layer, though its smaller barrier is near enough to zero for the method's error to change the type", "first_layer": {"material": "Si0.125Ge0.875", "cell": "one special quasirandom structure of 32 atoms", "unstrained_a_by_Vegards_law_A": 5.623, "mean_strain_in_plane_percent": -0.48, "strain_along_growth_axis_percent": 0.26, "mean_tensile_stress_in_plane_GPa": -0.6, "mean_bond_lengths_A": {"Ge–Ge": 2.439, "Si–Ge": 2.401, "Si–Si": 2.364}, "band_gap_eV": {"HSE06": 0.943, "HSE06 with spin–orbit coupling": 0.856}, "HSE06_valleys_above_conduction_edge_eV": {"L": [0.02, 0.0, 0.01, 0.01], "Δ": [0.04, 0.04, 0.1], "X": [0.21, 0.17, 0.2], "Γ": [0.38]}, "splitting_of_top_two_valence_bands_from_its_parents_under_this_strain_eV": 0.044, "small_cells_own_highest_level_above_the_valence_edge_eV": -0.002, "structure_before_relaxing": {"cell_A": [[7.914, 0.0, 0.0], [0.0, 7.914, 0.0], [0.0, 0.0, 11.297]], "symbols": ["Si", "Si", "Ge", "Ge", "Ge", "Ge", "Ge", "Ge", "Ge", "Ge", "Ge", "Ge", "Ge", "Ge", "Ge", "Ge", "Ge", "Ge", "Ge", "Si", "Ge", "Ge", "Ge", "Si", "Ge", "Ge", "Ge", "Ge", "Ge", "Ge", "Ge", "Ge"], "positions_A": [[0.0, 0.0, 0.706], [1.978, 0.0, 2.118], [1.978, 1.978, 3.53], [0.0, 1.978, 4.942], [0.0, 0.0, 6.355], [1.978, 0.0, 7.767], [1.978, 1.978, 9.179], [0.0, 1.978, 10.591], [0.0, 3.957, 0.706], [1.978, 3.957, 2.118], [1.978, 5.935, 3.53], [0.0, 5.935, 4.942], [0.0, 3.957, 6.355], [1.978, 3.957, 7.767], [1.978, 5.935, 9.179], [0.0, 5.935, 10.591], [3.957, 0.0, 0.706], [5.935, 0.0, 2.118], [5.935, 1.978, 3.53], [3.957, 1.978, 4.942], [3.957, 0.0, 6.355], [5.935, 0.0, 7.767], [5.935, 1.978, 9.179], [3.957, 1.978, 10.591], [3.957, 3.957, 0.706], [5.935, 3.957, 2.118], [5.935, 5.935, 3.53], [3.957, 5.935, 4.942], [3.957, 3.957, 6.355], [5.935, 3.957, 7.767], [5.935, 5.935, 9.179], [3.957, 5.935, 10.591]]}, "structure_after_relaxing": {"cell_A": [[7.914, 0.0, 0.0], [0.0, 7.914, 0.0], [0.0, 0.0, 11.275]], "symbols": ["Si", "Si", "Ge", "Ge", "Ge", "Ge", "Ge", "Ge", "Ge", "Ge", "Ge", "Ge", "Ge", "Ge", "Ge", "Ge", "Ge", "Ge", "Ge", "Si", "Ge", "Ge", "Ge", "Si", "Ge", "Ge", "Ge", "Ge", "Ge", "Ge", "Ge", "Ge"], "positions_A": [[0.026, 0.005, 0.732], [1.961, 0.008, 2.092], [2.002, 1.946, 3.516], [0.004, 1.975, 4.925], [-0.0, 0.006, 6.349], [1.987, 0.01, 7.753], [2.003, 1.975, 9.192], [0.005, 1.947, 10.6], [-0.0, 3.952, 0.712], [1.987, 3.948, 2.114], [1.978, 5.966, 3.487], [0.005, 5.939, 4.927], [0.005, 3.951, 6.343], [1.983, 3.948, 7.758], [1.979, 5.939, 9.161], [0.005, 5.966, 10.6], [3.93, 0.027, 0.705], [5.955, 0.008, 2.092], [5.911, 1.973, 3.54], [3.952, 1.97, 4.919], [3.956, 0.029, 6.319], [5.926, 0.009, 7.752], [5.912, 1.97, 9.197], [3.954, 1.973, 10.578], [3.956, 3.93, 0.681], [5.926, 3.949, 2.115], [5.934, 5.941, 3.512], [3.951, 5.945, 4.92], [3.952, 3.93, 6.312], [5.931, 3.948, 7.758], [5.936, 5.944, 9.167], [3.954, 5.941, 10.576]]}}, "second_layer": {"material": "Ge", "cell": "four atoms", "unstrained_a_by_Vegards_law_A": 5.65, "mean_strain_in_plane_percent": -0.96, "strain_along_growth_axis_percent": 0.76, "mean_tensile_stress_in_plane_GPa": -1.5, "mean_bond_lengths_A": {"Ge–Ge": 2.437}, "band_gap_eV": {"HSE06": 0.8, "HSE06 with spin–orbit coupling": 0.704}, "HSE06_valleys_above_conduction_edge_eV": {"L": [0.0, 0.0, 0.0, 0.0], "Δ": [0.13, 0.13, 0.3], "Γ": [0.17], "X": [0.34, 0.34, 0.48]}, "r2SCAN_splitting_of_top_two_valence_bands_eV": 0.078, "structure_before_relaxing": {"cell_A": [[3.957, 0.0, 0.0], [0.0, 3.957, 0.0], [0.0, 0.0, 5.701]], "symbols": ["Ge", "Ge", "Ge", "Ge"], "positions_A": [[0.0, 0.0, 0.713], [1.978, 0.0, 2.138], [1.978, 1.978, 3.563], [0.0, 1.978, 4.989]]}, "structure_after_relaxing": {"cell_A": [[3.957, 0.0, 0.0], [0.0, 3.957, 0.0], [0.0, 0.0, 5.693]], "symbols": ["Ge", "Ge", "Ge", "Ge"], "positions_A": [[0.0, -0.0, 0.712], [1.978, 0.0, 2.135], [1.978, 1.978, 3.558], [-0.0, 1.978, 4.981]]}}, "superlattice_before_relaxing": {"cell_A": [[7.914, 0.0, 0.0], [0.0, 7.914, 0.0], [0.0, 0.0, 33.991]], "symbols": ["Si", "Si", "Ge", "Ge", "Ge", "Ge", "Ge", "Ge", "Ge", "Ge", "Ge", "Ge", "Ge", "Ge", "Ge", "Ge", "Ge", "Ge", "Ge", "Si", "Ge", "Ge", "Ge", "Si", "Ge", "Ge", "Ge", "Ge", "Ge", "Ge", "Ge", "Ge", "Si", "Si", "Ge", "Ge", "Ge", "Ge", "Ge", "Ge", "Ge", "Ge", "Ge", "Si", "Ge", "Ge", "Ge", "Ge", "Ge", "Ge", "Ge", "Ge", "Ge", "Ge", "Ge", "Ge", "Ge", "Ge", "Ge", "Ge", "Ge", "Ge", "Ge", "Ge", "Ge", "Ge", "Ge", "Ge", "Ge", "Ge", "Ge", "Ge", "Ge", "Ge", "Ge", "Ge", "Ge", "Ge", "Ge", "Ge", "Ge", "Ge", "Ge", "Ge", "Ge", "Ge", "Ge", "Ge", "Ge", "Ge", "Ge", "Ge", "Ge", "Ge", "Ge", "Ge"], "positions_A": [[0.026, 0.005, 0.732], [1.961, 0.008, 2.092], [2.002, 1.946, 3.516], [0.004, 1.975, 4.925], [7.914, 0.006, 6.349], [1.987, 0.01, 7.753], [2.003, 1.975, 9.192], [0.005, 1.947, 10.6], [7.914, 3.952, 0.712], [1.987, 3.948, 2.114], [1.978, 5.966, 3.487], [0.005, 5.939, 4.927], [0.005, 3.951, 6.343], [1.983, 3.948, 7.758], [1.979, 5.939, 9.161], [0.005, 5.966, 10.6], [3.93, 0.027, 0.705], [5.955, 0.008, 2.092], [5.911, 1.973, 3.54], [3.952, 1.97, 4.919], [3.956, 0.029, 6.319], [5.926, 0.009, 7.752], [5.912, 1.97, 9.197], [3.954, 1.973, 10.578], [3.956, 3.93, 0.681], [5.926, 3.949, 2.115], [5.934, 5.941, 3.512], [3.951, 5.945, 4.92], [3.952, 3.93, 6.312], [5.931, 3.948, 7.758], [5.936, 5.944, 9.167], [3.954, 5.941, 10.576], [0.026, 0.005, 12.008], [1.961, 0.008, 13.367], [2.002, 1.946, 14.791], [0.004, 1.975, 16.201], [7.914, 3.952, 11.987], [1.987, 3.948, 13.39], [1.978, 5.966, 14.762], [0.005, 5.939, 16.203], [3.93, 0.027, 11.981], [5.955, 0.008, 13.367], [5.911, 1.973, 14.815], [3.952, 1.97, 16.195], [3.956, 3.93, 11.957], [5.926, 3.949, 13.39], [5.934, 5.941, 14.787], [3.951, 5.945, 16.196], [0.0, 0.0, 17.625], [1.978, 0.0, 19.048], [1.978, 1.978, 20.471], [0.0, 1.978, 21.894], [0.0, 0.0, 23.317], [1.978, 0.0, 24.741], [1.978, 1.978, 26.164], [0.0, 1.978, 27.587], [0.0, 0.0, 29.01], [1.978, 0.0, 30.433], [1.978, 1.978, 31.857], [0.0, 1.978, 33.28], [0.0, 3.957, 17.625], [1.978, 3.957, 19.048], [1.978, 5.935, 20.471], [0.0, 5.935, 21.894], [0.0, 3.957, 23.317], [1.978, 3.957, 24.741], [1.978, 5.935, 26.164], [0.0, 5.935, 27.587], [0.0, 3.957, 29.01], [1.978, 3.957, 30.433], [1.978, 5.935, 31.857], [0.0, 5.935, 33.28], [3.957, 0.0, 17.625], [5.935, 0.0, 19.048], [5.935, 1.978, 20.471], [3.957, 1.978, 21.894], [3.957, 0.0, 23.317], [5.935, 0.0, 24.741], [5.935, 1.978, 26.164], [3.957, 1.978, 27.587], [3.957, 0.0, 29.01], [5.935, 0.0, 30.433], [5.935, 1.978, 31.857], [3.957, 1.978, 33.28], [3.957, 3.957, 17.625], [5.935, 3.957, 19.048], [5.935, 5.935, 20.471], [3.957, 5.935, 21.894], [3.957, 3.957, 23.317], [5.935, 3.957, 24.741], [5.935, 5.935, 26.164], [3.957, 5.935, 27.587], [3.957, 3.957, 29.01], [5.935, 3.957, 30.433], [5.935, 5.935, 31.857], [3.957, 5.935, 33.28]]}, "superlattice_after_relaxing": {"cell_A": [[7.914, 0.0, 0.0], [0.0, 7.914, 0.0], [0.0, 0.0, 33.991]], "symbols": ["Si", "Si", "Ge", "Ge", "Ge", "Ge", "Ge", "Ge", "Ge", "Ge", "Ge", "Ge", "Ge", "Ge", "Ge", "Ge", "Ge", "Ge", "Ge", "Si", "Ge", "Ge", "Ge", "Si", "Ge", "Ge", "Ge", "Ge", "Ge", "Ge", "Ge", "Ge", "Si", "Si", "Ge", "Ge", "Ge", "Ge", "Ge", "Ge", "Ge", "Ge", "Ge", "Si", "Ge", "Ge", "Ge", "Ge", "Ge", "Ge", "Ge", "Ge", "Ge", "Ge", "Ge", "Ge", "Ge", "Ge", "Ge", "Ge", "Ge", "Ge", "Ge", "Ge", "Ge", "Ge", "Ge", "Ge", "Ge", "Ge", "Ge", "Ge", "Ge", "Ge", "Ge", "Ge", "Ge", "Ge", "Ge", "Ge", "Ge", "Ge", "Ge", "Ge", "Ge", "Ge", "Ge", "Ge", "Ge", "Ge", "Ge", "Ge", "Ge", "Ge", "Ge", "Ge"], "positions_A": [[0.028, 0.007, 0.722], [1.957, 0.005, 2.091], [2.003, 1.946, 3.51], [0.005, 1.975, 4.921], [7.915, 0.009, 6.351], [1.989, 0.011, 7.753], [2.004, 1.975, 9.195], [0.005, 1.948, 10.603], [7.915, 3.949, 0.699], [1.983, 3.952, 2.111], [1.971, 5.967, 3.489], [0.005, 5.94, 4.935], [0.005, 3.949, 6.345], [1.985, 3.947, 7.758], [1.98, 5.94, 9.161], [0.006, 5.967, 10.603], [3.929, -0.001, 0.714], [5.959, 0.006, 2.087], [5.911, 1.973, 3.534], [3.952, 1.971, 4.916], [3.957, 0.029, 6.316], [5.926, 0.011, 7.752], [5.912, 1.971, 9.2], [3.954, 1.974, 10.581], [3.956, 3.957, 0.687], [5.931, 3.952, 2.112], [5.942, 5.942, 3.513], [3.952, 5.945, 4.914], [3.953, 3.93, 6.31], [5.931, 3.947, 7.758], [5.936, 5.944, 9.167], [3.954, 5.941, 10.579], [0.027, 0.006, 12.01], [1.961, 0.01, 13.369], [2.001, 1.943, 14.799], [0.006, 1.973, 16.216], [7.914, 3.952, 11.993], [1.988, 3.947, 13.396], [1.98, 5.97, 14.764], [0.006, 5.942, 16.202], [3.931, 0.029, 11.983], [5.956, 0.011, 13.371], [5.913, 1.971, 14.826], [3.95, 1.966, 16.203], [3.957, 3.929, 11.961], [5.926, 3.948, 13.398], [5.932, 5.944, 14.792], [3.949, 5.95, 16.202], [-0.0, -0.002, 17.637], [1.983, 0.004, 19.049], [1.978, 1.98, 20.473], [-0.002, 1.981, 21.892], [-0.002, -0.003, 23.311], [1.978, -0.001, 24.738], [1.978, 1.98, 26.162], [-0.002, 1.979, 27.584], [-0.001, -0.001, 29.003], [1.976, -0.002, 30.427], [1.972, 1.972, 31.853], [0.006, 1.944, 33.297], [0.008, 3.96, 17.623], [1.987, 3.953, 19.042], [1.986, 5.934, 20.464], [-0.002, 5.933, 21.88], [-0.001, 3.959, 23.313], [1.977, 3.957, 24.737], [1.979, 5.933, 26.163], [-0.002, 5.933, 27.584], [-0.003, 3.957, 29.011], [1.97, 3.957, 30.44], [1.97, 5.941, 31.858], [0.006, 5.969, 33.31], [3.955, 0.03, 17.613], [5.929, 0.004, 19.047], [5.934, 1.983, 20.467], [3.957, 1.98, 21.893], [3.957, -0.0, 23.315], [5.935, -0.001, 24.738], [5.934, 1.979, 26.161], [3.958, 1.982, 27.59], [3.957, -0.002, 29.008], [5.938, -0.002, 30.428], [5.942, 1.965, 31.865], [3.952, 1.971, 33.27], [3.948, 3.929, 17.586], [5.926, 3.953, 19.026], [5.926, 5.931, 20.458], [3.957, 5.934, 21.894], [3.956, 3.957, 23.316], [5.935, 3.957, 24.737], [5.934, 5.934, 26.162], [3.958, 5.931, 27.59], [3.96, 3.957, 29.026], [5.944, 3.957, 30.454], [5.945, 5.948, 31.87], [3.952, 5.942, 33.271]]}, "run_times": ["r²SCAN+rVV10 relaxation of a strained layer in VASP, 2 runs (4 to 32 atoms): 183 to 2,482 s each on 16 vCPUs (Intel Xeon).", "r²SCAN and HSE06 levels of a strained layer in VASP, 2 runs (4 to 32 atoms): 183 to 4,076 s each on 16 vCPUs (AMD EPYC, Intel Xeon).", "r²SCAN levels of a strained layer, without and with spin–orbit coupling, in VASP, 2 runs (4 to 32 atoms): 90 to 1,149 s each on 16 vCPUs (AMD EPYC, Intel Xeon).", "r²SCAN relaxation of the superlattice in VASP (96 atoms): 1,087 s on 60 vCPUs (Intel Xeon)."]}